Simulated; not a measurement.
{"formula": "Y10NiAl3", "space_group": "P6_3/mmc", "property": "magnetic moments under pressure", "method": {"name": "r²SCAN, from cells of slightly less and more volume with the shape and atoms relaxed, at 0 K", "program": "dft", "known_error": "In our tests of r²SCAN on three strongly magnetic metals, the net moment's fall with pressure was within 12% of the measured one in two of them, but three times too small in YFe₂, and in 29 crystals whose d ln m/d ln V was 1 or more, another meta-GGA found no magnetic order in half, and typically differed by a factor of two in the rest."}, "caution": "Some of these results are doubtful; see the notes after them.", "structure": {"cell": {"a": 9.696, "c": 9.453}, "sites": [["Y", "2a", 0, 0, 0], ["Y", "6h", 0.5438, 0.0876, 0.25], ["Y", "12k", 0.2076, 0.4152, 0.0641], ["Ni", "2c", "1/3", "2/3", 0.25], ["Al", "6h", 0.883, 0.766, 0.25]], "relaxed_in": "r²SCAN", "starting_structure": "a calculated one from the Materials Cloud three-dimensional crystals database, as copied in the data set Massive Atomic Diversity"}, "values": {"log_moment_slope_with_log_volume": null, "hydrostatic_bulk_modulus_GPa": 54.1}, "ground_state": {"method": "r²SCAN", "program": "dft", "energy_above_hull_meV_per_atom": 4, "magnetic_order": "ferromagnetic", "kind_of_order_is_decided_in_this_method": false}, "notes_on_the_results": {"notes": ["With 2% less and more volume (steps of 0.02 in ln V), and the shape and atoms relaxed, in the same magnetic order, the pressure changes by +1.12 and −1.05 GPa, which is a bulk modulus of 54.1 GPa. Each 1% of volume changes a by 0.38% and c by 0.25%.", "The integral of the spin density's size, which is 0.19 μB per atom, changes by +0.12% when squeezed and by −0.76% when stretched. Those make no single slope, as where the spin state changes. The squeezed side alone gives a d ln m/d ln V of −0.06 and the stretched side −0.38, and neither counts as a result.", "The remaining notes are on the crystal's structure and ground state.", "The magnetic order is undecided, since the lowest states are too close to rank with confidence. DFT often gives a metal weak moments that the real one lacks, so this one's may not be real."]}, "run_times": {"this_property": ["r²SCAN relaxation in a fixed cell, 7 runs (28 atoms, 150 k-points, spin-polarised): from 80 s (1 step) to 3.0 min (4 steps) on 16 vCPUs (AMD EPYC), summing to 14 min."]}}